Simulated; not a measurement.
{"formula": "NbCrSi", "space_group": "P-62m", "property": "shifts of the vibrations at Γ with pressure", "method": {"name": "harmonic modes at Γ, from force constants by displacements in r²SCAN, in cells with 2% less and more volume, with the shape and atoms relaxed, in the same magnetic order", "program": "The DFT code, with our own scripts for the modes and their slopes", "known_error": "In our only test on a metal, Sb, the slope was nearly twice the measured one, while in 14 insulators without moments, half of 62 measured slopes, all under 10 cm⁻¹ per GPa, were met within 0.4."}, "notes": ["A Grüneisen parameter is −d ln ν/d ln V, and a slope is that times the frequency over the bulk modulus, both at zero pressure and 0 K.", "In our tests, two codes' Grüneisen parameters differed by up to 0.15 for lines above 170 cm⁻¹, and mostly by up to 0.4 for those from 90 to 150, and none under 90 was compared. For a line near 90 cm⁻¹ that pressure softens fast, they were −5.9 and −4.4.", "In our tests on 20 non-magnetic metals in r²SCAN, 1.5 times the k-points along each axis changed the highest line's Grüneisen parameter by 3% or less in 18, and by 10 and 14% in the other two.", "The k-points can move a metal's low modes far: in our tests a denser mesh raised one by half in one metal, and made a large imaginary one real in another.", "The remaining notes are on the crystal's structure and ground state.", "r²SCAN puts the magnetic metals Cr, Fe and Co too low in energy beside many of their compounds, so one that has been made can seem unstable, most of all where that element is among its competing phases.", "r²SCAN can give a metal moments that are too large, or that the real one lacks, and can choose the wrong order."], "caution": "Some of these results are doubtful; see the notes after them.", "structure": {"cell": {"a": 6.467, "c": 3.647}, "sites": [["Nb", "3f", 0.4158, 0, 0], ["Cr", "3g", 0.7553, 0, 0.5], ["Si", "1a", 0, 0, 0], ["Si", "2d", "1/3", "2/3", 0.5]], "relaxed_in": "r²SCAN", "starting_structure": "a calculated one from the Materials Project"}, "values": {"highest_mode_slope_cm-1_per_GPa": 4.1, "highest_mode_gruneisen_parameter": 1.51, "least_gruneisen_parameter_of_modes_from_50_cm-1": 1.12, "modes": [{"frequency_cm-1": 122, "symmetry": "A2″", "allowed_in": "infrared", "gruneisen_parameter": 1.4, "slope_cm-1_per_GPa": 1.0, "kinetic_energy_and_motion": "Cr 55%, Nb 30%"}, {"frequency_cm-1": 173, "symmetry": "E′", "allowed_in": "Raman and infrared", "gruneisen_parameter": 1.12, "slope_cm-1_per_GPa": 1.1, "kinetic_energy_and_motion": "Nb 89%"}, {"frequency_cm-1": 176, "symmetry": "E″", "allowed_in": "Raman", "gruneisen_parameter": 1.74, "slope_cm-1_per_GPa": 1.8, "kinetic_energy_and_motion": "Nb 99%"}, {"frequency_cm-1": 187, "symmetry": "A1′", "allowed_in": "Raman", "gruneisen_parameter": 1.39, "slope_cm-1_per_GPa": 1.5, "kinetic_energy_and_motion": "Nb 100%"}, {"frequency_cm-1": 210, "symmetry": "A2′", "allowed_in": "neither Raman nor infrared", "gruneisen_parameter": 1.22, "slope_cm-1_per_GPa": 1.5, "kinetic_energy_and_motion": "Nb 100%"}, {"frequency_cm-1": 216, "symmetry": "E″", "allowed_in": "Raman", "gruneisen_parameter": 2.0, "slope_cm-1_per_GPa": 2.5, "kinetic_energy_and_motion": "Cr 99%"}, {"frequency_cm-1": 218, "symmetry": "E′", "allowed_in": "Raman and infrared", "gruneisen_parameter": 1.66, "slope_cm-1_per_GPa": 2.1, "kinetic_energy_and_motion": "Cr 71%, Si 24%"}, {"frequency_cm-1": 223, "symmetry": "E′", "allowed_in": "Raman and infrared", "gruneisen_parameter": 1.52, "slope_cm-1_per_GPa": 2.0, "kinetic_energy_and_motion": "Cr 50%, Nb 40%"}, {"frequency_cm-1": 234, "symmetry": "A2′", "allowed_in": "neither Raman nor infrared", "gruneisen_parameter": 1.58, "slope_cm-1_per_GPa": 2.1, "kinetic_energy_and_motion": "Cr 100%"}, {"frequency_cm-1": 314, "symmetry": "A1′", "allowed_in": "Raman", "gruneisen_parameter": 2.29, "slope_cm-1_per_GPa": 4.2, "kinetic_energy_and_motion": "Cr 100%; stretches Cr–Si"}, {"frequency_cm-1": 338, "symmetry": "A1″", "allowed_in": "neither Raman nor infrared", "gruneisen_parameter": 1.62, "slope_cm-1_per_GPa": 3.2, "kinetic_energy_and_motion": "Si 100%"}, {"frequency_cm-1": 346, "symmetry": "E′", "allowed_in": "Raman and infrared", "gruneisen_parameter": 1.65, "slope_cm-1_per_GPa": 3.3, "kinetic_energy_and_motion": "Si 91%; stretches Cr–Si"}, {"frequency_cm-1": 364, "symmetry": "A2″", "allowed_in": "infrared", "gruneisen_parameter": 1.61, "slope_cm-1_per_GPa": 3.4, "kinetic_energy_and_motion": "Si 84%, Nb 16%"}, {"frequency_cm-1": 395, "symmetry": "E′", "allowed_in": "Raman and infrared", "gruneisen_parameter": 1.46, "slope_cm-1_per_GPa": 3.4, "kinetic_energy_and_motion": "Si 80%, Cr 16%; stretches Cr–Si"}, {"frequency_cm-1": 413, "symmetry": "E′", "allowed_in": "Raman and infrared", "gruneisen_parameter": 1.45, "slope_cm-1_per_GPa": 3.5, "kinetic_energy_and_motion": "Si 71%, Cr 28%; stretches Cr–Si"}, {"frequency_cm-1": 472, "symmetry": "A2″", "allowed_in": "infrared", "gruneisen_parameter": 1.51, "slope_cm-1_per_GPa": 4.1, "kinetic_energy_and_motion": "Si 85%; stretches Cr–Si"}], "bulk_modulus_GPa": 172, "percent_change_of_axes_for_1_percent_of_volume": {"a": 0.33, "c": 0.34}}, "ground_state": {"method": "r²SCAN", "program": "dft", "energy_above_hull_meV_per_atom": 29, "magnetic_order": "ferromagnetic"}, "notes_on_the_results": {"notes": ["If it's really a metal, free electrons largely hide the infrared lines.", "A separate calculation of its harmonic spectrum, by frozen waves, found no imaginary mode at its own wavevectors.", "The remaining notes are on the crystal's structure and ground state.", "The crystal lies 29 meV per atom above another structure of this formula, one from our own calculations in space group Pnma."]}, "run_times": {"this_property": ["r²SCAN relaxation in a fixed cell, 7 runs (9 atoms, 896 k-points, spin-polarised): from 18 s (2 steps) to 33 s (4 steps) on 16 vCPUs (AMD EPYC), summing to 3.0 min.", "r²SCAN finite-difference Γ-point phonons with their ground state, 3 runs (9 atoms, 896 k-points, spin-polarised): 4.6 to 12 min each on 16 vCPUs, summing to 24 min.", "Together these used 7.1 vCPU-hours."]}}